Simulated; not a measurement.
{"formula": "Cs3Y2PaS6", "space_group": "C2/m", "property": "orbital make-up of the electronic states", "method": {"name": "r²SCAN+rVV10, with Löwdin's projections of the states", "program": "our DFT code", "known_error": "In our tests on 61 crystals, our DFT code and VASP agreed within 0.05 eV on a centre and 1 point on a share nine times in ten, but another choice of orbitals often changes a share by 10 to 60% of itself, and typically moves a centre by 0.1 eV, or by 0.3 for an early metal's d and 0.7 for a metal's p."}, "notes": ["Our DFT code projects the states on free atoms' orbitals, made orthogonal by Löwdin's method, and our own script averages over energy, so counts and shares are approximate.", "A shell's centre is the mean energy of the middle 80% of its filled states, over all its element's atoms, and its marks are the means around their 10% and 90% points. Its count includes its share of the bonds, so a formally empty shell has one too.", "Energies are from the Fermi level, and states are counted down to −12 eV, or −17 for Cs 5p, Y 4d, Pa 6d and S 3p. A shell may have gaps between its marks, so its centre is a mean and needn't be a level. Weight in a distant band can pull a mark far out, and the centre too.", "In reality the 5f states of Pa are much changed by spin–orbit coupling and by correlation, which are left out, so their figures are only a rough guide.", "Densities of states are of both spins, and are converged to about 5%, except beside narrow peaks and in dips. Those at the Fermi level are averaged over about 0.1 eV, so beside a steep edge they take in its tail.", "The empty d shell of Cs isn't projected on, though those of Ca, Sr and Ba are. So the other atoms' figures take in part of that weight, and can read up to about a fifth higher than they would beside one of those three.", "The rest of the states lies in shells that aren't named, such as most elements' outer s, or in no orbital, as between the atoms. Most metals' empty p shells aren't projected on, so their neighbours' counts and shares take in part of that weight.", "The d shells of Y and Pa are wide enough to take in part of the neighbours' states, so their weight in the filled states and at the Fermi level can be too high.", "These states are calculated without spin–orbit coupling, which would split Cs 5p.", "The remaining notes are on the crystal's structure and ground state.", "Few compounds of Pa have been made, so a missing competing phase is likelier than usual.", "A partly filled 5f shell has several states in r²SCAN, and a calculation can end in one that is up to 0.1 eV per atom above the lowest, with another gap and another ranking of the magnetic orders.", "r²SCAN puts the filled 5f levels of protactinium too high and the empty ones too low, which can close a gap.", "r²SCAN+rVV10 can give a metal moments that are too large, or that the real one lacks, and can choose the wrong order."], "caution": "The crystal's structure or ground state is in some doubt; see the notes after the results.", "structure": {"cell": {"a": 7.036, "b": 12.187, "c": 8.377, "beta": 106.26}, "sites": [["Cs", "2a", 0, 0, 0], ["Cs", "4g", 0, 0.3321, 0], ["Y", "4h", 0, 0.1666, 0.5], ["Pa", "2d", 0, 0.5, 0.5], ["S", "4i", 0.2291, 0, 0.6849], ["S", "8j", 0.2278, 0.3337, 0.6844]], "relaxed_in": "r²SCAN+rVV10", "starting_structure": "a calculated one from the Alexandria database"}, "values": {"filled_shells": {"Cs 5p": {"electrons_per_atom": 5.9, "centre_eV": -10.65, "lower_mark_eV": -11.3, "upper_mark_eV": -10.2}, "Y 4d": {"electrons_per_atom": 1.8, "centre_eV": null, "lower_mark_eV": null, "upper_mark_eV": -1.6}, "Pa 6d": {"electrons_per_atom": 2.5, "centre_eV": null, "lower_mark_eV": null, "upper_mark_eV": -2.7}, "Pa 5f": {"electrons_per_atom": 1.8, "centre_eV": -1.84, "lower_mark_eV": -4.2, "upper_mark_eV": -0.5}, "S 3p": {"electrons_per_atom": 4.8, "centre_eV": -4.31, "lower_mark_eV": -5.4, "upper_mark_eV": -3.5}}, "states_at_the_fermi_level_per_eV_per_atom": 0.45, "mean_states_per_eV_per_atom_in_ranges_from_the_fermi_level": {"−1.5 to 0 eV": 0.11, "−0.3 to 0 eV": 0.24, "0 to 0.3 eV": 0.74, "0 to 1.5 eV": 0.99}, "shares_at_the_fermi_level_percent": {"Pa 5f": 33, "Y 4d": 32, "Pa 6d": 12, "S 3p": 6, "the rest": 17}, "states_at_the_fermi_level_per_eV_per_atom_of_its_element": {"Y 4d": 0.87, "Pa 6d": 0.63, "Pa 5f": 1.76, "S 3p": 0.052}}, "ground_state": {"method": "r²SCAN+rVV10", "program": "our DFT code", "energy_above_hull_meV_per_atom": 23, "magnetic_order": "antiferromagnetic"}, "notes_on_the_results": {"notes": ["Part of Y 4d lies far down, among the s bands, which pull its lower mark down to −13.2 eV, and can pull its centre too, which comes out at −5.18 eV, so neither is given as a value.", "Part of Pa 6d lies far down, among the s bands, which pull its lower mark down to −14.2 eV, and can pull its centre too, which comes out at −6.14 eV, so neither is given as a value.", "Within 1.5 eV of the Fermi level the density of states, per eV and atom and averaged over about 0.1 eV, is highest (2.29) at +0.90 eV. It stays above half of that from +0.78 to +1.13 eV. Unaveraged, it is under 0.002, as in a gap or a very light band, from about −3.18 to −0.78 eV.", "The remaining notes are on the crystal's structure and ground state.", "The ground state's moments on protactinium are the spins alone, without the orbital moments that spin–orbit coupling brings. The real moments on protactinium, and their order, may be quite different, or they may vanish."]}, "run_times": {"this_property": ["Our DFT code, r²SCAN+rVV10 single point with density of states (24 atoms, 108 k-points, 484-point k-mesh for the density of states, spin-polarised): 3.6 min on 16 vCPUs (AMD EPYC)."]}}